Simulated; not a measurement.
{"formula": "Ba2ZnO3", "space_group": "C2/c", "property": "infrared spectrum", "method": {"name": "r²SCAN, from the harmonic vibrations at Γ and the Born charges", "program": "dft", "known_error": "In our tests of r²SCAN on 200 measured infrared and Raman lines of 41 crystals, half of the frequencies were within 1.6% and nine in ten within 7%, soft ones worst, but no intensity was compared with a measurement."}, "notes": ["By symmetry, the optical modes are 17Ag + 19Bg, seen in Raman spectra alone; and 16Au + 17Bu, seen in infrared spectra alone.", "The lines are at their harmonic, transverse frequencies. Stability away from Γ wasn't calculated. Only some are described one by one, mostly the strongest. Intensities are areas, averaged over directions and for a mole of the formula as it's written. A relative one has the largest as 100, and is null where symmetry forbids the line. Brackets give the direction of the field that is absorbed. Only the main shares of the kinetic energy are given. A line with no motion named may still stretch bonds.", "The remaining notes are on the crystal's structure and ground state.", "The gap in r²SCAN is typically 20 to 30% too narrow, by our tests."], "structure": {"cell": {"a": 5.85, "b": 11.374, "c": 12.583, "beta": 93.3}, "sites": [["Ba", "8f", 0.2336, 0.2051, 0.3474], ["Ba", "8f", 0.2409, 0.1037, 0.925], ["Zn", "8f", 0.2294, 0.4983, 0.8362], ["O", "4e", 0, 0.0031, 0.25], ["O", "4e", 0, 0.4063, 0.25], ["O", "8f", 0.1817, 0.3297, 0.8669], ["O", "8f", 0.2271, 0.0985, 0.5352]], "relaxed_in": "r²SCAN", "starting_structure": "a measured one from the Crystallography Open Database"}, "values": {"infrared_active_lines": 33, "strongest_line_cm-1": 251, "its_intensity_km_per_mol": 679, "total_intensity_km_per_mol": 3718, "highest_polar_longitudinal_frequency_cm-1": 613, "lines": [{"frequency_cm-1": 54, "symmetry": "Bg", "relative_intensity": null, "raman_active": true, "kinetic_energy": "Ba 74%, Zn 18%"}, {"frequency_cm-1": 112, "symmetry": "Bu (⊥ b)", "relative_intensity": 36, "raman_active": false, "kinetic_energy": "Zn 42%, O 29%, Ba 29%"}, {"frequency_cm-1": 136, "symmetry": "Au (∥ b)", "relative_intensity": 38, "raman_active": false, "kinetic_energy": "O 39%, Ba 31%, Zn 29%"}, {"frequency_cm-1": 206, "symmetry": "Bu (⊥ b)", "relative_intensity": 40, "raman_active": false, "kinetic_energy": "O 82%, Zn 17%"}, {"frequency_cm-1": 216, "symmetry": "Bu (⊥ b)", "relative_intensity": 52, "raman_active": false, "kinetic_energy": "O 88%"}, {"frequency_cm-1": 251, "symmetry": "Bu (⊥ b)", "relative_intensity": 100, "raman_active": false, "kinetic_energy": "O 83%, Zn 16%"}, {"frequency_cm-1": 254, "symmetry": "Au (∥ b)", "relative_intensity": 31, "raman_active": false, "kinetic_energy": "O 81%, Zn 18%"}, {"frequency_cm-1": 345, "symmetry": "Au (∥ b)", "relative_intensity": 76, "raman_active": false, "kinetic_energy": "O 79%, Zn 19%"}, {"frequency_cm-1": 402, "symmetry": "Bu (⊥ b)", "relative_intensity": 36, "raman_active": false, "kinetic_energy": "O 92%", "motion": "stretches Zn–O"}, {"frequency_cm-1": 607, "symmetry": "Bg", "relative_intensity": null, "raman_active": true, "kinetic_energy": "O 96%", "motion": "stretches Zn–O"}], "all_absorbing_lines_cm-1": [57, 65, 90, 92, 98, 110, 112, 119, 120, 122, 136, 145, 160, 165, 170, 185, 199, 206, 216, 222, 250, 251, 254, 271, 329, 331, 345, 402, 432, 449, 483, 507, 602], "their_relative_intensities": [0, 0, 2, 0, 1, 3, 36, 0, 1, 1, 38, 30, 0, 6, 10, 1, 0, 40, 52, 3, 7, 100, 31, 9, 1, 1, 76, 36, 14, 22, 16, 1, 8]}, "ground_state": {"method": "r²SCAN", "program": "dft", "energy_above_hull_meV_per_atom": 0, "magnetic_order": "none"}, "notes_on_the_results": {"notes": ["The Born charges, as means over directions and each element's atoms, are 2.70 for Ba, 1.85 for Zn and −2.42 for O."]}, "run_times": {"this_property": ["r²SCAN DFPT Γ-point phonons, permittivity and Born charges with their ground state (24 atoms, 24 k-points, 96-point k-mesh for the field's response in a reduced basis): 21 min on 16 vCPUs (Intel Xeon)."]}}